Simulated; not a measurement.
{"material": "amorphous SiO₂/largely crystalline HfO₂ with an oxide layer of 75% Ac and 25% Lu", "family": "dipole layers between amorphous silica and largely crystalline hafnia", "design": {"dopant": "Ac", "codopant": "Lu", "share": 25}, "added_cations_1e14_per_cm2": {"Ac": 5.44, "Lu": 1.81}, "method": "Learned potentials made this structure. NEP89 quenched the two films, and PET-MAD relaxed them, and then, with every mass set to 25 u, melted the middle of the stack at 5000 K, held it at 3200 K for 4.5 ps, cooled it to 1400 K in 9 ps and then to 100 K, and relaxed it. r²SCAN at 500 eV (PAW, Γ point, dipole correction) then relaxed it for up to 12 steps, towards 0.12 eV/Å. Atoms tagged 0 stayed where the potentials put them, and those tagged 2 moved as one body. The undoped stacks' and crystalline oxides' values were calculated beforehand in the DFT code, with the same PAW files. A threshold shift is the vacuum step of a blank, which is the same stack with a layer of HfO₂, less this stack's.", "check_against_measurements": "This method missed its check: for six elements, differences between mean shifts were 0.32 V off, where 0.25 was allowed and predicting no change gives 0.44. That supports a large change's direction, and not its size. The other quantities are unchecked. No measured shift was compared for Ac. No measured shift was compared for Lu.", "limits": "There is no silicon channel, gate metal or fixed charge, and the layer was put at the interface by hand. The potentials have no explicit long-range electrostatics. PET-MAD's energies favour large dipoles more than r²SCAN's do, so it probably exaggerates differences between layers. The slab's free faces can set its gap. The melt's height is fixed by an assumed volume for each oxide, which the added thickness mostly repeats.", "note": "This is one small glass. Its step scatters from glass to glass by 0.6 to 1.2 V, depending on the layer, so only the mean of many is a prediction. A state's shares are as the DFT code divides it among the atoms, and another division would give other shares.", "zero_of_the_shifts": "The blank only adds HfO₂ to HfO₂, which should shift nothing, yet its vacuum step lies 0.26 ± 0.05 V from that of the stack with no layer, for an unknown cause. So the zero of these shifts is unsure by about that much, and those from the blank were mostly more negative than the measured ones.", "threshold_shift_of_all_cells_V": {"mean": -0.499, "standard_error": 0.071, "cells": 128, "mean_from_the_stack_with_no_layer": -0.234}, "r2SCAN": {"vacuum_step_hafnia_less_silica_eV": -1.271, "slab_gap_eV": 4.209, "highest_filled_state_shares": {"O": 0.92, "Si": 0.02, "Hf": 0.0, "Lu": 0.02, "Ac": 0.03}, "lowest_empty_state_shares": {"O": 0.53, "Si": 0.01, "Hf": 0.38, "Lu": 0.01, "Ac": 0.08}, "threshold_shift_V": -0.117, "largest_force_left_eV_per_angstrom": 0.095, "dopants": {"Ac": {"effective_coordination_number": 5.29, "oxygen_bond_angstrom": 2.507, "share_of_its_oxygens_on_Si": 0.41, "share_of_its_oxygens_on_Hf": 0.59}, "Lu": {"effective_coordination_number": 4.61, "oxygen_bond_angstrom": 2.168, "share_of_its_oxygens_on_Si": 0.5, "share_of_its_oxygens_on_Hf": 0.4}}, "Si_O_Si_bridges": 42, "oxygens_on_one_Si": 12, "O_O_bonds": 0}, "structure_from_the_learned_potentials": {"cell_angstrom": [10.5, 10.5, 30.0], "elements": "O O O Si O O Si Si O O O O O O Si O O Si Si O O O Si O O Si Si Si Si O O O Si Si O O O O O O O O O Si O Si O O O O O O Si Si Si O Si O Si O Si O O Si O Si Si O O O O O O O Hf O O O Hf O O O Hf O O O O Hf Hf Hf O Hf Hf Hf O Hf Hf O Hf O Hf Hf O O O Hf Hf O O O O O Hf O O O Hf O O O Hf Hf O Hf O Hf Hf O O O O O O O O O Hf O O O O O O O Lu O O Ac O O Ac Lu O O O Ac O O O O O Ac Ac Ac", "tags": "00101011101100111000011000001111010101111000110011001100011111110000110021212221121112122211212111211121221221111212221222212111111222112222121211111111111111111111", "positions_angstrom": [[1.993, 1.491, 9.082], [4.124, 2.274, 7.685], [2.701, 7.561, 11.51], [9.264, 4.665, 6.161], [8.605, 9.262, 10.475], [5.684, 2.677, 5.654], [4.428, 9.835, 9.707], [2.331, 3.553, 11.427], [7.79, 1.08, 10.338], [8.797, 4.752, 7.716], [9.068, 8.085, 12.657], [0.972, 5.974, 10.276], [2.145, 7.383, 8.145], [10.11, 0.345, 8.838], [7.419, 5.411, 11.133], [0.752, 6.899, 13.06], [3.16, 3.593, 10.024], [0.971, 0.713, 8.075], [4.201, 2.12, 6.079], [4.209, 0.537, 5.717], [8.827, 8.846, 6.17], [6.271, 5.323, 12.261], [8.612, 10.476, 9.433], [0.707, 1.694, 6.792], [6.186, 9.282, 6.15], [2.077, 8.446, 6.913], [9.853, 7.606, 6.48], [4.667, 9.713, 6.538], [4.535, 1.405, 11.978], [7.651, 0.413, 13.074], [4.997, 8.002, 16.27], [6.934, 4.616, 9.751], [0.854, 7.152, 9.11], [9.582, 3.509, 11.177], [7.365, 2.613, 7.784], [7.521, 6.965, 10.707], [4.688, 10.034, 8.127], [2.844, 9.698, 9.978], [2.453, 5.009, 12.18], [0.677, 8.408, 10.158], [4.263, 0.348, 13.162], [10.065, 7.369, 8.107], [2.804, 2.816, 5.506], [7.881, 3.848, 8.702], [4.72, 0.768, 10.503], [7.546, 1.454, 11.897], [1.689, 9.894, 7.517], [1.978, 3.761, 7.783], [9.337, 6.719, 14.869], [6.596, 8.55, 12.442], [3.549, 8.567, 6.237], [7.71, 10.076, 8.174], [1.895, 9.01, 11.037], [3.729, 7.694, 15.282], [2.926, 2.761, 8.652], [8.186, 3.61, 5.488], [1.425, 3.113, 6.398], [5.127, 8.537, 10.271], [10.049, 7.756, 13.864], [8.704, 2.586, 12.225], [7.935, 8.301, 11.562], [0.699, 3.259, 11.415], [6.02, 2.182, 12.158], [1.602, 6.36, 11.788], [9.304, 6.249, 5.744], [7.235, 2.443, 6.162], [7.643, 9.903, 6.563], [7.726, 0.898, 5.872], [9.126, 3.24, 9.659], [3.21, 2.426, 12.246], [0.268, 4.088, 5.827], [0.856, 7.983, 5.929], [8.493, 4.731, 24.46], [9.469, 6.16, 18.859], [1.949, 2.978, 24.084], [9.201, 10.206, 18.696], [8.491, 1.232, 24.455], [0.478, 9.98, 22.698], [9.864, 8.229, 22.985], [4.577, 1.212, 20.858], [9.481, 8.259, 20.9], [0.476, 2.981, 22.696], [6.133, 4.728, 18.276], [8.669, 1.214, 16.115], [9.777, 4.604, 20.846], [3.2, 9.986, 22.5], [4.196, 8.247, 20.86], [1.95, 9.98, 24.086], [1.95, 6.478, 24.08], [7.2, 6.479, 24.088], [9.78, 1.104, 20.835], [3.601, 2.925, 20.264], [4.616, 8.231, 22.982], [3.493, 10.095, 20.27], [3.244, 8.231, 24.452], [9.105, 6.075, 16.734], [3.531, 6.447, 20.342], [7.571, 3.25, 18.295], [7.196, 2.979, 24.084], [1.751, 6.518, 19.498], [8.392, 2.991, 20.191], [8.301, 6.614, 20.377], [0.801, 1.23, 24.512], [2.808, 9.052, 15.475], [3.244, 4.729, 24.45], [9.864, 1.23, 22.984], [0.504, 0.755, 19.203], [6.053, 8.233, 24.512], [5.726, 2.978, 22.694], [5.745, 1.595, 15.494], [2.277, 1.44, 19.848], [4.802, 3.125, 18.646], [5.972, 8.116, 17.996], [3.202, 6.481, 22.496], [2.344, 4.023, 19.056], [5.728, 6.481, 22.698], [4.611, 1.229, 22.984], [0.803, 4.732, 24.51], [7.225, 9.406, 16.927], [8.452, 9.98, 22.501], [7.199, 9.98, 24.084], [9.862, 4.73, 22.985], [8.494, 8.23, 24.458], [8.272, 9.934, 20.439], [0.803, 8.227, 24.511], [0.507, 4.842, 19.223], [9.3, 9.871, 16.622], [1.435, 2.615, 15.597], [7.206, 6.406, 17.562], [1.687, 9.552, 19.528], [7.204, 4.859, 20.178], [8.45, 6.48, 22.502], [0.478, 6.479, 22.69], [6.052, 4.729, 24.509], [0.405, 4.959, 17.162], [0.632, 0.235, 17.165], [4.615, 4.729, 22.98], [6.05, 1.229, 24.511], [3.197, 2.975, 22.497], [3.242, 1.231, 24.46], [4.354, 4.728, 20.9], [8.448, 2.983, 22.5], [9.897, 7.971, 17.103], [5.73, 9.981, 22.692], [5.04, 7.209, 11.865], [4.725, 9.71, 18.653], [8.945, 4.968, 11.576], [2.943, 4.162, 16.594], [8.6, 4.258, 15.856], [10.328, 9.16, 14.724], [1.859, 0.394, 14.296], [10.012, 2.822, 16.568], [4.8, 6.426, 18.734], [7.316, 1.241, 20.131], [4.357, 7.629, 13.818], [6.752, 3.513, 14.551], [5.46, 4.427, 16.37], [1.458, 9.882, 12.275], [10.193, 2.787, 18.831], [7.126, 8.258, 19.808], [2.852, 6.48, 15.912], [1.624, 8.157, 17.555], [6.286, 1.228, 17.778], [6.077, 9.832, 14.428]]}, "structure_after_r2SCAN": {"cell_angstrom": [10.5, 10.5, 30.0], "elements": "O O O Si O O Si Si O O O O O O Si O O Si Si O O O Si O O Si Si Si Si O O O Si Si O O O O O O O O O Si O Si O O O O O O Si Si Si O Si O Si O Si O O Si O Si Si O O O O O O O Hf O O O Hf O O O Hf O O O O Hf Hf Hf O Hf Hf Hf O Hf Hf O Hf O Hf Hf O O O Hf Hf O O O O O Hf O O O Hf O O O Hf Hf O Hf O Hf Hf O O O O O O O O O Hf O O O O O O O Lu O O Ac O O Ac Lu O O O Ac O O O O O Ac Ac Ac", "tags": "00101011101100111000011000001111010101111000110011001100011111110000110021212221121112122211212111211121221221111212221222212111111222112222121211111111111111111111", "positions_angstrom": [[1.993, 1.491, 9.082], [4.124, 2.274, 7.685], [2.818, 7.468, 11.435], [9.264, 4.665, 6.161], [8.708, 9.215, 10.432], [5.684, 2.677, 5.654], [4.502, 9.797, 9.705], [2.465, 3.444, 11.406], [7.836, 1.042, 10.303], [8.797, 4.752, 7.716], [9.224, 7.942, 12.586], [1.042, 5.927, 10.209], [2.145, 7.383, 8.145], [10.11, 0.345, 8.838], [7.578, 5.358, 11.13], [0.895, 6.695, 12.988], [3.275, 3.551, 10.0], [0.971, 0.713, 8.075], [4.201, 2.12, 6.079], [4.209, 0.537, 5.717], [8.827, 8.846, 6.17], [6.49, 5.263, 12.296], [8.641, 10.44, 9.418], [0.707, 1.694, 6.792], [6.186, 9.282, 6.15], [2.077, 8.446, 6.913], [9.853, 7.606, 6.48], [4.667, 9.713, 6.538], [4.701, 1.328, 11.992], [7.866, 0.363, 13.034], [5.735, 7.534, 16.096], [6.97, 4.581, 9.784], [0.854, 7.152, 9.11], [9.716, 3.448, 11.093], [7.365, 2.613, 7.784], [7.672, 6.891, 10.633], [4.688, 10.034, 8.127], [2.92, 9.656, 9.969], [2.604, 4.917, 12.095], [0.739, 8.38, 10.177], [4.516, 0.26, 13.18], [10.065, 7.369, 8.107], [2.804, 2.816, 5.506], [7.881, 3.848, 8.702], [4.835, 0.703, 10.51], [7.678, 1.393, 11.864], [1.689, 9.894, 7.517], [1.978, 3.761, 7.783], [9.461, 6.484, 14.767], [6.743, 8.488, 12.345], [3.549, 8.567, 6.237], [7.71, 10.076, 8.174], [2.002, 8.933, 11.035], [4.321, 7.322, 15.285], [2.926, 2.761, 8.652], [8.186, 3.61, 5.488], [1.425, 3.113, 6.398], [5.233, 8.49, 10.194], [10.198, 7.518, 13.776], [8.854, 2.525, 12.154], [8.089, 8.218, 11.506], [0.828, 3.195, 11.322], [6.175, 2.123, 12.144], [1.743, 6.248, 11.697], [9.304, 6.249, 5.744], [7.235, 2.443, 6.162], [7.643, 9.903, 6.563], [7.726, 0.898, 5.872], [9.173, 3.209, 9.597], [3.371, 2.341, 12.215], [0.268, 4.088, 5.827], [0.856, 7.983, 5.929], [9.308, 4.277, 24.328], [10.23, 5.79, 18.767], [2.764, 2.524, 23.952], [9.963, 9.73, 18.607], [9.306, 0.778, 24.324], [1.292, 9.525, 22.567], [10.679, 7.774, 22.853], [5.332, 0.765, 20.734], [10.238, 7.816, 20.79], [1.29, 2.526, 22.565], [6.847, 4.342, 18.239], [9.268, 0.846, 16.158], [10.585, 4.141, 20.736], [4.015, 9.532, 22.369], [4.962, 7.804, 20.743], [2.765, 9.525, 23.954], [2.765, 6.024, 23.948], [8.015, 6.025, 23.956], [10.604, 0.632, 20.721], [4.353, 2.481, 20.127], [5.431, 7.777, 22.85], [4.236, 9.657, 20.132], [4.059, 7.777, 24.32], [9.746, 5.706, 16.617], [4.287, 6.001, 20.242], [8.344, 2.898, 18.188], [8.011, 2.524, 23.953], [2.48, 6.068, 19.496], [9.172, 2.596, 20.068], [9.023, 6.235, 20.236], [1.616, 0.776, 24.38], [3.486, 8.704, 15.621], [4.059, 4.274, 24.318], [10.678, 0.775, 22.853], [1.262, 0.322, 19.037], [6.868, 7.779, 24.38], [6.541, 2.524, 22.562], [6.217, 1.412, 15.5], [3.107, 0.992, 19.545], [5.56, 2.713, 18.555], [6.656, 7.701, 17.86], [4.017, 6.027, 22.364], [3.082, 3.605, 18.971], [6.543, 6.027, 22.566], [5.426, 0.774, 22.853], [1.618, 4.278, 24.378], [7.864, 9.019, 16.844], [9.266, 9.526, 22.369], [8.014, 9.525, 23.952], [10.677, 4.276, 22.853], [9.309, 7.775, 24.326], [9.034, 9.514, 20.322], [1.618, 7.772, 24.379], [1.244, 4.435, 19.092], [9.887, 9.466, 16.522], [1.995, 2.209, 15.572], [7.949, 6.011, 17.577], [2.394, 9.135, 19.498], [7.985, 4.44, 20.136], [9.265, 6.025, 22.37], [1.293, 6.025, 22.558], [6.866, 4.275, 24.377], [1.081, 4.589, 17.057], [1.307, -0.262, 17.031], [5.43, 4.275, 22.848], [6.865, 0.775, 24.379], [4.012, 2.521, 22.365], [4.057, 0.777, 24.328], [5.142, 4.282, 20.774], [9.263, 2.529, 22.368], [10.548, 7.551, 16.893], [6.545, 9.526, 22.56], [5.211, 7.104, 11.759], [5.417, 9.256, 18.519], [9.11, 4.91, 11.515], [3.656, 3.701, 16.501], [9.274, 3.925, 15.692], [10.621, 8.874, 14.615], [2.258, 0.004, 14.423], [10.589, 2.485, 16.506], [5.536, 6.022, 18.65], [8.116, 0.842, 20.034], [4.653, 7.345, 13.73], [7.294, 3.35, 14.467], [6.14, 4.195, 16.369], [1.627, 9.778, 12.296], [10.93, 2.361, 18.725], [7.864, 7.88, 19.696], [3.498, 6.084, 15.929], [2.229, 7.682, 17.568], [7.023, 0.854, 17.688], [6.377, 9.656, 14.424]]}, "run_times": ["melt and quench of 2 cells with the learned potential PET-MAD, 64 runs (164 atoms): 3,224 to 7,169 s each on 4 vCPUs (AMD EPYC, Intel Xeon).", "r²SCAN relaxation, 128 runs (164 atoms): 343 to 2,541 s each on 16 vCPUs (AMD EPYC, Intel Xeon).", "HSE06 single point, 4 runs (164 atoms): 760 to 2,092 s each on 16 vCPUs (AMD EPYC, Intel Xeon)."]}